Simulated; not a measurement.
{"material": "amorphous Si₆₆N₂₀H₁₄ at 2.401 g/cm³", "family": "covalent amorphous films", "design": {"base": "Si", "second": "H", "second_percent": 14, "third": "N", "third_percent": 20, "fourth": null, "fourth_percent": 0, "packing": 98}, "nominal_atomic_percent": {"H": 14.0, "N": 20.0, "Si": 66.0}, "method": "One cell of this glass, which learned potentials quenched from the melt and DFT then relaxed. One cell's values scatter about the glass's. Springs hindered gas molecules from forming while it was hot, and where there is Si they also hinder any O from bonding to C or H. The density is an input. So fast a quench leaves far more dangling bonds than a real film has, and the composition may really crystallise or unmix. VASP then calculated the cells in r²SCAN+rVV10 at one k-point, without spin. A cell counts as relaxed if no force is over 0.15 eV/Å. A learned potential proposes how the ions follow a strain or a field, and directions in which it slides are pinned. That can leave one cell's modulus a fifth too high. The moduli are Voigt's averages, an upper bound. Neighbours are counted within 0.4 Å of the sum of their covalent radii but not across four-membered rings, and their means are over the atoms other than hydrogen. The mean bond length averages each kind of bond's median, and leaves out bonds to hydrogen. The formation energy is from the elements' crystals and molecules, whose runs had their own cutoff and k-meshes, with no correction. The electrons' responses are plain r²SCAN's. The spectrum is of independent electrons on a finer mesh, with the empty bands raised by HSE06's shift. The index is at 633 nm, from ε∞ in a finite field, with that spectrum's dispersion. A defect's absorption can pull a cell's index below √ε∞.", "check_against_measurements": {"summary": "Against measurements on deposited films, at their measured densities, this method's mean error, and its root-mean-square error in a change, were: Young's modulus 15% high and 31% (9 cases, and 4 with no value); index 31% high and 76% (10 cases, and 7 with no value); dielectric constant κ 4% low and 23% (13 cases, and 1 with no value). Over amorphous materials of all sorts, they were 1% high and 2% for 50 bond lengths, and 1% high and 13% for 53 coordination numbers. The index did no better than predicting no change. No formation energy or thermal conductivity was compared.", "properties": {"Young's modulus": {"bar": "missed, with an error in a change of 31%, against a bar of 22% and 143% for predicting no change", "least_change_taken_as_resolved": "37%"}, "dielectric constant κ": {"bar": "missed, with an error in a change of 23%, against a bar of 15% and 40% for predicting no change", "least_change_taken_as_resolved": "27%"}, "mean bond length": {"bar": "missed, with an error in a change of 2.7% among films, against a bar of 2% and 22% for predicting no change", "least_change_taken_as_resolved": "4%"}, "mean coordination number": {"bar": "missed, with an error in a change of 13% (15% among films), against a bar of 10% and 69% for predicting no change", "least_change_taken_as_resolved": "17%"}}, "failed": {"refractive index": "an error in a change of 76%, against a bar of 3.5% and 18% for predicting no change"}}, "atoms_in_the_cell": {"H": 16, "N": 22, "Si": 73}, "density_g_per_cm3": 2.401, "youngs_modulus_gpa": 122.035, "mean_coordination": 3.768, "mean_bond_length_angstrom": 2.125, "formation_energy_ev_per_atom": -0.159, "pressure_gpa": 0.586, "bulk_modulus_gpa": 78.94, "shear_modulus_gpa": 49.115, "hse06_gap_between_levels_at_gamma_ev": 0.493, "failures": ["It gave no response to a field. Its ε∞ was very uneven or far too large, as a level in the gap can make it, and is left out."], "structure_from_the_learned_potential": {"cubic_cell_side_angstrom": 11.798, "positions_angstrom": {"H": [[9.138, 8.722, 2.542], [7.991, 3.983, 6.099], [6.997, 1.708, 6.445], [5.092, 3.894, 3.438], [8.68, 4.938, 8.698], [2.36, 1.723, 8.389], [5.327, 3.901, 6.374], [6.174, 5.906, 6.828], [10.624, 2.02, 3.682], [5.069, 6.834, 9.066], [2.426, 9.489, 6.454], [10.631, 4.572, 10.234], [9.448, 6.951, 7.336], [1.175, 7.402, 4.835], [9.53, 3.621, 7.74], [3.675, 2.214, 5.768]], "N": [[7.357, 1.073, 3.954], [7.637, 10.144, 0.97], [7.207, 9.768, 3.865], [11.155, 6.22, 5.571], [11.186, 3.486, 5.714], [6.927, 8.323, 6.526], [0.998, 7.612, 7.823], [4.814, 4.819, 10.688], [8.22, 6.268, 5.178], [9.45, 8.648, 5.364], [11.704, 5.054, 7.962], [8.67, 11.587, 8.306], [9.874, 4.88, 3.422], [11.493, 2.155, 8.257], [9.466, 1.276, 5.89], [6.792, 7.743, 1.871], [8.005, 3.61, 5.151], [7.151, 5.143, 2.89], [0.741, 4.53, 3.492], [5.601, 6.905, 4.443], [7.766, 10.928, 5.985], [4.709, 5.912, 1.815]], "Si": [[7.853, 5.551, 9.761], [6.785, 11.338, 4.572], [11.201, 4.785, 4.556], [6.632, 7.484, 0.092], [3.936, 2.362, 8.521], [1.741, 5.61, 10.494], [3.984, 11.195, 9.547], [0.918, 0.953, 7.894], [4.618, 11.244, 5.432], [7.728, 9.111, 2.358], [8.307, 4.93, 4.108], [5.672, 5.328, 0.291], [10.331, 5.396, 1.771], [3.781, 0.383, 3.433], [3.999, 7.535, 4.899], [1.822, 3.421, 11.711], [0.474, 4.12, 1.785], [4.792, 3.061, 10.638], [11.491, 7.522, 1.803], [7.866, 9.3, 5.428], [5.502, 5.402, 9.176], [6.859, 2.098, 10.412], [2.337, 4.25, 4.081], [2.558, 10.839, 1.987], [7.948, 1.929, 5.337], [9.115, 10.776, 0.194], [0.141, 10.795, 9.022], [6.106, 6.494, 2.843], [9.73, 11.404, 9.678], [10.608, 9.77, 6.046], [10.826, 1.679, 9.832], [9.627, 7.0, 5.873], [1.498, 6.393, 0.83], [2.079, 7.7, 9.27], [6.694, 6.793, 5.786], [8.783, 4.708, 0.063], [5.975, 10.55, 0.48], [2.8, 5.642, 5.918], [4.685, 8.674, 11.461], [6.624, 8.832, 8.216], [5.211, 0.72, 1.639], [8.047, 7.843, 9.96], [11.547, 1.603, 1.634], [10.422, 7.862, 9.842], [0.634, 6.18, 6.857], [4.253, 8.906, 8.953], [9.231, 11.557, 6.669], [4.033, 4.302, 2.476], [2.375, 11.27, 11.365], [11.125, 9.571, 0.689], [3.822, 2.57, 0.877], [10.968, 3.595, 7.429], [3.11, 8.703, 3.0], [0.963, 8.307, 3.686], [3.572, 7.295, 1.271], [3.905, 9.246, 6.472], [4.309, 4.364, 7.356], [1.032, 0.635, 5.557], [11.507, 8.813, 7.959], [9.051, 2.587, 11.03], [10.906, 1.864, 5.138], [0.812, 1.342, 11.32], [7.28, 1.657, 2.268], [9.282, 1.167, 1.058], [6.141, 11.716, 10.337], [11.429, 5.653, 9.588], [0.24, 11.18, 2.282], [0.369, 10.432, 4.487], [2.708, 2.016, 4.655], [6.978, 11.134, 8.28], [0.971, 9.451, 10.732], [4.926, 0.442, 7.577], [7.122, 3.983, 1.548]]}}, "structure_relaxed_by_dft": {"cubic_cell_side_angstrom": 11.798, "positions_angstrom": {"H": [[9.17, 8.753, 2.508], [7.895, 3.983, 6.096], [6.982, 1.688, 6.457], [5.122, 3.846, 3.489], [8.667, 4.992, 8.689], [2.18, 1.47, 8.366], [5.488, 4.154, 6.299], [6.231, 5.986, 6.938], [10.525, 2.056, 3.667], [5.116, 6.894, 9.294], [2.364, 9.508, 6.38], [10.585, 4.583, 10.286], [9.495, 6.982, 7.369], [1.183, 7.369, 4.809], [9.466, 3.643, 7.73], [3.696, 2.213, 5.837]], "N": [[7.335, 1.077, 3.942], [7.621, 10.155, 0.948], [7.219, 9.786, 3.836], [11.169, 6.2, 5.592], [11.164, 3.474, 5.713], [6.939, 8.35, 6.526], [0.985, 7.567, 7.833], [4.826, 4.834, 10.782], [8.237, 6.261, 5.218], [9.44, 8.641, 5.348], [11.683, 5.011, 7.983], [8.652, 11.57, 8.287], [9.882, 4.887, 3.424], [11.418, 2.115, 8.226], [9.45, 1.254, 5.864], [6.811, 7.75, 1.894], [7.998, 3.606, 5.154], [7.168, 5.163, 2.92], [0.754, 4.504, 3.508], [5.613, 6.901, 4.487], [7.754, 10.936, 5.957], [4.715, 5.909, 1.878]], "Si": [[7.866, 5.577, 9.792], [6.767, 11.334, 4.553], [11.208, 4.771, 4.557], [6.608, 7.519, 0.115], [4.859, 2.429, 8.555], [1.782, 5.58, 10.506], [3.934, 11.167, 9.495], [0.884, 0.938, 7.849], [4.607, 11.192, 5.405], [7.746, 9.126, 2.342], [8.327, 4.936, 4.132], [5.7, 5.357, 0.365], [10.326, 5.413, 1.765], [3.739, 0.375, 3.461], [3.994, 7.526, 4.918], [1.774, 3.324, 11.69], [0.516, 4.191, 1.76], [4.812, 3.07, 10.813], [11.525, 7.518, 1.776], [7.863, 9.306, 5.408], [5.514, 5.471, 9.283], [6.802, 2.191, 10.096], [2.339, 4.24, 4.131], [2.548, 10.835, 1.979], [7.929, 1.925, 5.341], [9.094, 10.789, 0.154], [0.114, 10.771, 8.95], [6.12, 6.512, 2.887], [9.724, 11.394, 9.651], [10.605, 9.773, 6.001], [10.807, 1.665, 9.821], [9.649, 7.005, 5.892], [1.529, 6.326, 0.855], [2.09, 7.689, 9.269], [6.717, 6.804, 5.831], [8.77, 4.673, 0.054], [5.954, 10.605, 0.468], [2.812, 5.603, 5.97], [4.653, 8.692, 11.458], [6.595, 8.838, 8.219], [5.177, 0.743, 1.671], [8.024, 7.886, 9.965], [11.544, 1.615, 1.573], [10.371, 7.813, 9.714], [0.637, 6.128, 6.885], [4.226, 8.909, 8.905], [9.215, 11.546, 6.657], [4.046, 4.307, 2.562], [2.356, 11.228, 11.343], [11.108, 9.566, 0.669], [3.751, 2.577, 0.981], [10.908, 3.568, 7.427], [3.114, 8.696, 2.993], [0.974, 8.299, 3.681], [3.576, 7.282, 1.284], [3.843, 9.238, 6.471], [4.498, 4.42, 7.384], [1.011, 0.631, 5.511], [11.538, 8.817, 7.891], [9.009, 2.572, 10.945], [10.875, 1.866, 5.1], [0.79, 1.272, 11.275], [7.287, 1.669, 2.264], [9.248, 1.178, 1.007], [6.087, 11.752, 10.3], [11.449, 5.597, 9.622], [0.217, 11.186, 2.226], [0.337, 10.437, 4.427], [2.729, 2.026, 4.711], [6.948, 11.102, 8.267], [0.925, 9.451, 10.685], [4.877, 0.348, 7.547], [7.137, 4.005, 1.589]]}}, "run_times": ["melt and quenches on learned NEPs in LAMMPS, and an anneal on PET-MAD-S 1.6, 6 runs (111 to 112 atoms): 4,879 to 5,101 s each on 4 vCPUs (AMD EPYC).", "r²SCAN+rVV10 relaxation in VASP, 6 runs (111 to 112 atoms): 528 to 1,172 s each on 16 vCPUs (AMD EPYC).", "r²SCAN response to a field in VASP, 3 runs (111 to 112 atoms): 1,094 to 1,941 s each on 16 vCPUs (Intel Xeon).", "r²SCAN+rVV10 force constants in VASP, 3 runs (111 to 112 atoms): 797 to 872 s each on 16 vCPUs (AMD EPYC).", "r²SCAN+rVV10 elastic constants in VASP, 6 runs (111 to 112 atoms): 779 to 2,237 s each on 16 vCPUs (AMD EPYC, Intel Xeon).", "HSE06 levels in VASP, 4 runs (111 to 112 atoms): 118 to 188 s each on 16 vCPUs (AMD EPYC, Intel Xeon).", "r²SCAN optical spectrum in VASP, 4 runs (111 to 112 atoms): 373 to 624 s each on 16 vCPUs (AMD EPYC, Intel Xeon).", "r²SCAN response to a field in VASP, with no result: 67 s on 16 vCPUs (Intel Xeon)."]}